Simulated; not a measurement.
{"formula": "NiV2Te6", "space_group": "C2/m", "property": "electric field gradients and quadrupole couplings", "method": {"name": "r²SCAN+rVV10", "program": "our DFT code", "known_error": "In our tests on 74 crystals, none a known magnet or with a U, 83 quadrupole couplings lay typically 10% from the measured ones, but small ones can be far off, and in four salts with nearly degenerate d orbitals Fe's Mössbauer splittings were mostly 1.6 to 3 times too large."}, "notes": ["The gradients are for atoms at rest. Vzz is the tensor's principal value of largest size. A coupling is the size of eQVzz/h, for the isotope's tabulated quadrupole moment Q (Stone, IAEA, INDC(NDS)-0833, 2021). A site's number counts its element's sites in the structure's order.", "Spin–orbit coupling is left out, which can move the gradients at and beside Te. In our tests it moved some heavy elements' by next to nothing, and Bi's in Bi₂Se₃ by over half.", "The gradient at Ni is less sure than the known error says. In our repeats of gradients over 0.3 × 10²¹ V/m² that passed our other checks, our DFT code's and VASP's sizes differed by over a quarter at 17 of 48 sites of Ni and 12 of 44 of Ir, against 4% of all others.", "The gradients are those of the magnetic state, whose order, uneven filling of the orbitals or slight distortion can give a site a gradient or an asymmetry that the structure's symmetry forbids. Where it makes a site's atoms differ, the largest is given. An NQR line leaves out the hyperfine field of that order, which would split it.", "The remaining notes are on the crystal's structure and ground state.", "r²SCAN+rVV10 can give a metal moments that are too large, or that the real one lacks, and can choose the wrong order."], "caution": "Some of these results are doubtful; see the notes after them.", "structure": {"cell": {"a": 13.402, "b": 3.488, "c": 10.912, "beta": 117.54}, "sites": [["Ni", "2a", 0, 0, 0], ["V", "4i", 0.3274, 0, 0.7121], ["Te", "4i", 0, 0, 0.7718], ["Te", "4i", 0.2076, 0, 0.121], ["Te", "4i", 0.3382, 0, 0.4589]], "relaxed_in": "r²SCAN+rVV10", "starting_structure": "a guess, made by putting other elements into a structure that a learned potential had relaxed, and scaling its cell"}, "values": {"sites": {"Ni": {"Vzz_1e21_V_per_m2": -7.72, "asymmetry": 0.26, "isotope": "61Ni", "quadrupole_coupling_size_MHz": 30.2, "highest_NQR_line_MHz": 15.3}, "V": {"Vzz_1e21_V_per_m2": -2.63, "asymmetry": 0.05, "Vzz_axis": "at 41° to its shortest bond (to Te)", "isotope": "51V", "quadrupole_coupling_size_MHz": 3.31, "highest_NQR_line_MHz": 0.708}, "Te1": {"Vzz_1e21_V_per_m2": -23.6, "asymmetry": 0.01}, "Te2": {"Vzz_1e21_V_per_m2": 12.2, "asymmetry": 0.99}, "Te3": {"Vzz_1e21_V_per_m2": -11.7, "asymmetry": 0.3}}}, "ground_state": {"method": "r²SCAN+rVV10", "program": "our DFT code", "energy_above_hull_meV_per_atom": 181, "magnetic_order": "antiferromagnetic"}, "notes_on_the_results": {"notes": ["By Löwdin's projections, V's d orbitals hold 3.98 electrons, and dxy + dx²−y² − (dxz + dyz)/2 − dz² is −0.15, with z along the axis of Vzz. These counts move charge from anions to cations, so they compare only between sites with like neighbours, and to about 0.03 electron. A positive imbalance makes Vzz more positive, but uneven p orbitals, which aren't counted, often outweigh it.", "At Ni, Te1, Te2 and Te3, a coarser mesh of k-points may change the gradient by up to a quarter, or by 0.04 × 10²¹ V/m² where it is small.", "Where the asymmetry is near 1, Vzz's sign and axis say little.", "The remaining notes are on the crystal's structure and ground state.", "A non-collinear magnetic order, of which none was calculated, is likely to be lower."]}, "run_times": {"this_property": ["Our DFT code, r²SCAN+rVV10 single point with electric field gradients, 2 runs (18 atoms, spin-polarised): 1.7 min (192 k-points) and 2.3 min (440 k-points) on 16 vCPUs (AMD EPYC).", "Our DFT code, r²SCAN+rVV10 single point (18 atoms, 200 k-points, spin-polarised): 2.1 min on 16 vCPUs (AMD EPYC).", "Together these used 97 vCPU-minutes."]}}